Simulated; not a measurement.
{"series": "recombinative desorption, as the site changes (reaction: Cl* + H* → HCl(g); crystal: Si₀.₇₅Ge₀.₂₅; face: (001)-2×1; cover of the other sites: H; site's atoms: Si and Ge; strain: that of growth on Si)", "what_changes": "the site", "about": "These values are gathered from the members' own records, and the series may have further members that aren't given here. A pair of members is compared in the methods that have both. The methods disagree on it if two put it in opposite orders, each by more than any stated margin, and it's otherwise too close to tell if one is within that margin. Signs are counted likewise. A percentage is null where the mean size is within the margin. Agreement between methods doesn't show that they're right.", "quantities": [{"quantity": "the largest rise on the whole way from the reactants to the products, any desorption included, in eV", "methods_and_checks": [{"for": ["at neighbouring atoms of two dimers in one row (Si–Cl and Ge–H)"], "about": "Plane-wave PAW DFT on slabs in the DFT code, with no zero-point terms. A learned potential proposed the structures, r²SCAN+rVV10 converged them, and any other method is a single point on those. This sort of step missed our check against measurements. Against 6 measured barriers to the desorption of H₂ from Si, Ge and diamond, and of HCl and HBr from Ge, with zero-point terms added and the lowest of our mechanisms for each, r²SCAN+rVV10 was off by 0.33 eV on average (15% of their mean size), and too high in 4. On the same structures the error was 0.34 eV (15%) in HSE06-D3(BJ), 0.43 eV (19%) in rev-vdW-DF2, 0.49 eV (21%) in RPBE. Of 8 differences over 0.3 eV between those cases, r²SCAN+rVV10 had the right sign in 8, and was off by 0.63 eV (39%) on average. Most of the references rest on desorption peaks with an assumed prefactor, and are uncertain by about 15%. The largest misses, on diamond, are each for one mechanism. RPBE has no dispersion term, so can put a state that dispersion binds, as it does a large adsorbed molecule, far too high. The methods' agreement is therefore also counted without it."}, {"for": ["at the two atoms of one dimer (Si–Cl and Ge–H)"], "about": "Plane-wave PAW DFT on slabs in the DFT code, with no zero-point terms. A learned potential proposed the structures, r²SCAN+rVV10 converged them, and any other method is a single point on those. This sort of step missed our check against measurements. Against 6 measured barriers to the desorption of H₂ from Si, Ge and diamond, and of HCl and HBr from Ge, with zero-point terms added and the lowest of our mechanisms for each, r²SCAN+rVV10 was off by 0.33 eV on average (15% of their mean size), and too high in 4. On the same structures the error was 0.34 eV (15%) in HSE06-D3(BJ), 0.43 eV (19%) in rev-vdW-DF2, 0.49 eV (21%) in RPBE. Of 8 differences over 0.3 eV between those cases, r²SCAN+rVV10 had the right sign in 8, and was off by 0.63 eV (39%) on average. Most of the references rest on desorption peaks with an assumed prefactor, and are uncertain by about 15%. The largest misses, on diamond, are each for one mechanism. RPBE has no dispersion term, so can put a state that dispersion binds, as it does a large adsorbed molecule, far too high. The methods' agreement is therefore also counted without it. A value “on a cluster” is a hybrid's on the slab, corrected to the named method on a cluster that is cut from it, and so isn't independent of that hybrid's."}], "members": [{"member": "at neighbouring atoms of two dimers in one row (Si–Cl and Ge–H)", "note": "Its own record lists a doubt.", "r²SCAN+rVV10": 2.91, "HSE06-D3(BJ)": 2.92, "rev-vdW-DF2": 2.77, "RPBE": 2.54}, {"member": "at the two atoms of one dimer (Si–Cl and Ge–H)", "note": "No saddle was found.", "r²SCAN+rVV10": 2.66, "CCSD(T) on a cluster": 2.66, "HSE06-D3(BJ)": 2.62, "rev-vdW-DF2": 2.32, "RPBE": 1.99, "ωB97M-V": 2.77}], "agreement": {"margin": 0.03, "all methods but RPBE and CCSD(T) on a cluster": {"on_each_member's_sign": {"agree": 2, "disagree": 0}, "on_each_pair's_order": {"agree": 1, "disagree": 0}}, "all methods": {"on_each_member's_sign": {"agree": 2, "disagree": 0}, "on_each_pair's_order": {"agree": 1, "disagree": 0}}, "HSE06-D3(BJ) against r²SCAN+rVV10": {"on_each_member's_sign": {"agree": 2, "disagree": 0}, "on_each_pair's_order": {"agree": 1, "disagree": 0}, "mean_difference": -0.015, "mean_absolute_difference_as_percent_of_the_mean_size": 0.9, "mean_absolute_difference_in_changes_between_members_as_percent_of_their_mean_size": 20.0}, "rev-vdW-DF2 against r²SCAN+rVV10": {"on_each_member's_sign": {"agree": 2, "disagree": 0}, "on_each_pair's_order": {"agree": 1, "disagree": 0}, "mean_difference": -0.24, "mean_absolute_difference_as_percent_of_the_mean_size": 8.6, "mean_absolute_difference_in_changes_between_members_as_percent_of_their_mean_size": 80.0}, "RPBE against r²SCAN+rVV10": {"on_each_member's_sign": {"agree": 2, "disagree": 0}, "on_each_pair's_order": {"agree": 1, "disagree": 0}, "mean_difference": -0.52, "mean_absolute_difference_as_percent_of_the_mean_size": 18.7, "mean_absolute_difference_in_changes_between_members_as_percent_of_their_mean_size": 120.0}}}, {"quantity": "the reaction energy, in eV", "methods_and_checks": [{"for": ["at neighbouring atoms of two dimers in one row (Si–Cl and Ge–H)"], "about": "Plane-wave PAW DFT on slabs in the DFT code, with no zero-point terms. A learned potential proposed the structures, r²SCAN+rVV10 converged them, and any other method is a single point on those. This sort of step missed our check against measurements. Against 6 measured barriers to the desorption of H₂ from Si, Ge and diamond, and of HCl and HBr from Ge, with zero-point terms added and the lowest of our mechanisms for each, r²SCAN+rVV10 was off by 0.33 eV on average (15% of their mean size), and too high in 4. On the same structures the error was 0.34 eV (15%) in HSE06-D3(BJ), 0.43 eV (19%) in rev-vdW-DF2, 0.49 eV (21%) in RPBE. Of 8 differences over 0.3 eV between those cases, r²SCAN+rVV10 had the right sign in 8, and was off by 0.63 eV (39%) on average. Most of the references rest on desorption peaks with an assumed prefactor, and are uncertain by about 15%. The largest misses, on diamond, are each for one mechanism. RPBE has no dispersion term, so can put a state that dispersion binds, as it does a large adsorbed molecule, far too high. The methods' agreement is therefore also counted without it."}, {"for": ["at the two atoms of one dimer (Si–Cl and Ge–H)"], "about": "Plane-wave PAW DFT on slabs in the DFT code, with no zero-point terms. A learned potential proposed the structures, r²SCAN+rVV10 converged them, and any other method is a single point on those. This sort of step missed our check against measurements. Against 6 measured barriers to the desorption of H₂ from Si, Ge and diamond, and of HCl and HBr from Ge, with zero-point terms added and the lowest of our mechanisms for each, r²SCAN+rVV10 was off by 0.33 eV on average (15% of their mean size), and too high in 4. On the same structures the error was 0.34 eV (15%) in HSE06-D3(BJ), 0.43 eV (19%) in rev-vdW-DF2, 0.49 eV (21%) in RPBE. Of 8 differences over 0.3 eV between those cases, r²SCAN+rVV10 had the right sign in 8, and was off by 0.63 eV (39%) on average. Most of the references rest on desorption peaks with an assumed prefactor, and are uncertain by about 15%. The largest misses, on diamond, are each for one mechanism. RPBE has no dispersion term, so can put a state that dispersion binds, as it does a large adsorbed molecule, far too high. The methods' agreement is therefore also counted without it. A value “on a cluster” is a hybrid's on the slab, corrected to the named method on a cluster that is cut from it, and so isn't independent of that hybrid's."}], "members": [{"member": "at neighbouring atoms of two dimers in one row (Si–Cl and Ge–H)", "note": "Its own record lists a doubt.", "r²SCAN+rVV10": 2.91, "HSE06-D3(BJ)": 2.92, "rev-vdW-DF2": 2.77, "RPBE": 2.43}, {"member": "at the two atoms of one dimer (Si–Cl and Ge–H)", "r²SCAN+rVV10": 2.66, "CCSD(T) on a cluster": 2.66, "HSE06-D3(BJ)": 2.62, "rev-vdW-DF2": 2.32, "RPBE": 1.99, "ωB97M-V": 2.77}], "agreement": {"margin": 0.03, "all methods but RPBE and CCSD(T) on a cluster": {"on_each_member's_sign": {"agree": 2, "disagree": 0}, "on_each_pair's_order": {"agree": 1, "disagree": 0}}, "all methods": {"on_each_member's_sign": {"agree": 2, "disagree": 0}, "on_each_pair's_order": {"agree": 1, "disagree": 0}}, "HSE06-D3(BJ) against r²SCAN+rVV10": {"on_each_member's_sign": {"agree": 2, "disagree": 0}, "on_each_pair's_order": {"agree": 1, "disagree": 0}, "mean_difference": -0.015, "mean_absolute_difference_as_percent_of_the_mean_size": 0.9, "mean_absolute_difference_in_changes_between_members_as_percent_of_their_mean_size": 20.0}, "rev-vdW-DF2 against r²SCAN+rVV10": {"on_each_member's_sign": {"agree": 2, "disagree": 0}, "on_each_pair's_order": {"agree": 1, "disagree": 0}, "mean_difference": -0.24, "mean_absolute_difference_as_percent_of_the_mean_size": 8.6, "mean_absolute_difference_in_changes_between_members_as_percent_of_their_mean_size": 80.0}, "RPBE against r²SCAN+rVV10": {"on_each_member's_sign": {"agree": 2, "disagree": 0}, "on_each_pair's_order": {"agree": 1, "disagree": 0}, "mean_difference": -0.575, "mean_absolute_difference_as_percent_of_the_mean_size": 20.6, "mean_absolute_difference_in_changes_between_members_as_percent_of_their_mean_size": 76.0}}}]}